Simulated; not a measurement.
{"material": "amorphous Ge₂₇Se₄₈S₂₅", "family": "selector and phase-change alloys", "design": {"base": "Se", "second": "Ge", "second_percent": 27, "third": "S", "third_percent": 25, "fourth": null, "fourth_percent": 0}, "nominal_atomic_percent": {"Ge": 27.0, "S": 25.0, "Se": 48.0}, "method": "One cell of this glass, which learned potentials quenched from the melt and DFT then relaxed. One cell's values scatter about the glass's. The melts were cooled under a load, which was chosen to bring six trial glasses near their measured densities. So fast a quench leaves more disorder than a real glass has, and the composition may really crystallise or unmix. VASP then calculated the cells in r²SCAN+rVV10 at one k-point, without spin. A cell counts as relaxed if no force is over 0.15 eV/Å. A learned potential proposes how the ions follow a strain or a field, and directions in which it slides are pinned. That can leave one cell's modulus a fifth too high. The moduli are Voigt's averages, an upper bound. Neighbours are counted within 0.4 Å of the sum of their covalent radii but not across four-membered rings, and their means are over the atoms. The mean bond length averages each kind of bond's median. The formation energy is from the elements' crystals and molecules, whose runs had their own cutoff and k-meshes, with no correction. The electrons' responses are plain r²SCAN's. The spectrum is of independent electrons on a finer mesh, with the empty bands raised by HSE06's shift. Tauc's line is fitted where α is 100,000 to 400,000 per cm. The index is at 1550 nm, from that spectrum alone. The index leaves out the defects' absorption, below the Tauc gap or under 0.25 eV in r²SCAN. A nearly gapless cell's index can be a fifth from the others'.", "check_against_measurements": {"summary": "Against measurements on chalcogenide films and glasses, this method's mean error, and its root-mean-square error in a change, were: density 3% low and 4% (32 cases, and 1 with no value); Young's modulus 14% low and 20% (32 cases); index 7% high and 11% (18 cases); dielectric constant κ 4% high and 24% (8 cases, and 2 with no value); Tauc gap 22% low and 29% (27 cases). Over amorphous materials of all sorts, they were 1% high and 2% for 50 bond lengths, and 1% high and 13% for 53 coordination numbers. Between like materials the Tauc gap did no better than predicting no change. There were too few cases to judge dielectric constant κ. No formation energy or thermal conductivity was compared.", "properties": {"density": {"bar": "met", "least_change_taken_as_resolved": "10%"}, "Young's modulus": {"bar": "missed, with an error in a change of 20%, against a bar of 13% and 44% for predicting no change", "least_change_taken_as_resolved": "22%"}, "refractive index": {"bar": "missed, with an error in a change of 11%, against a bar of 3.5% and 22% for predicting no change", "least_change_taken_as_resolved": "13%"}, "mean bond length": {"bar": "missed, with an error in a change of 2.7% among films, against a bar of 2% and 22% for predicting no change", "least_change_taken_as_resolved": "4%"}, "mean coordination number": {"bar": "missed, with an error in a change of 13% (15% among films), against a bar of 10% and 69% for predicting no change", "least_change_taken_as_resolved": "17%"}}, "failed": {"Tauc gap, between like materials": "an error in a change of 29%, against a bar of 9% and 24% for predicting no change"}}, "atoms_in_the_cell": {"Ge": 27, "S": 25, "Se": 48}, "density_g_per_cm3": 3.604, "youngs_modulus_gpa": 12.995, "mean_coordination": 2.56, "mean_bond_length_angstrom": 2.32, "formation_energy_ev_per_atom": -0.183, "static_dielectric_constant": 7.112, "refractive_index": 2.308, "tauc_gap_ev": 1.659, "bulk_modulus_gpa": 8.597, "shear_modulus_gpa": 5.206, "electronic_dielectric_constant": 5.254, "hse06_gap_between_levels_at_gamma_ev": 1.542, "failures": [], "structure_from_the_learned_potential": {"cubic_cell_side_angstrom": 14.405, "positions_angstrom": {"Ge": [[8.957, 0.144, 10.329], [2.012, 13.577, 5.675], [12.207, 10.099, 13.333], [3.624, 6.577, 7.133], [5.488, 5.707, 4.23], [14.056, 1.221, 10.684], [8.725, 10.568, 6.955], [1.655, 1.112, 7.984], [13.258, 3.339, 2.115], [0.394, 10.194, 9.015], [5.772, 8.442, 9.102], [10.31, 10.166, 1.698], [9.317, 8.202, 8.69], [4.712, 5.908, 0.825], [9.674, 2.439, 13.006], [8.936, 5.193, 3.286], [11.737, 12.768, 10.984], [13.832, 10.706, 1.673], [1.189, 5.285, 1.629], [2.256, 12.958, 2.202], [12.843, 7.323, 8.242], [14.111, 4.069, 8.85], [6.219, 1.857, 11.82], [8.712, 11.72, 3.653], [5.764, 12.685, 2.047], [4.056, 14.35, 14.057], [8.284, 5.062, 0.389]], "S": [[12.149, 10.545, 11.182], [8.528, 9.602, 2.953], [2.811, 0.026, 3.749], [0.924, 6.186, 4.811], [13.244, 5.344, 7.261], [5.397, 7.913, 6.964], [8.389, 3.481, 1.977], [9.613, 12.935, 11.696], [3.849, 7.906, 10.145], [0.29, 12.266, 3.002], [12.824, 11.888, 0.076], [12.798, 8.721, 6.559], [7.547, 5.322, 5.01], [10.994, 6.994, 9.5], [9.555, 10.407, 9.0], [1.958, 13.773, 0.126], [6.433, 3.783, 10.701], [9.926, 2.099, 10.827], [8.796, 6.776, 1.718], [10.161, 9.441, 14.005], [3.539, 6.043, 9.345], [1.921, 6.811, 3.071], [4.908, 4.449, 2.473], [6.788, 12.775, 4.019], [1.4, 0.091, 9.921]], "Se": [[1.653, 7.67, 6.212], [7.183, 12.12, 0.197], [13.078, 14.232, 12.305], [7.493, 2.793, 7.241], [6.299, 5.422, 13.524], [6.451, 11.395, 7.088], [5.147, 8.053, 3.846], [13.282, 5.498, 1.118], [5.708, 3.343, 8.669], [13.972, 4.919, 11.075], [3.113, 11.398, 10.741], [3.921, 1.693, 12.513], [0.165, 7.928, 9.735], [9.911, 12.54, 1.795], [9.533, 14.241, 8.028], [9.975, 4.792, 13.163], [5.391, 12.434, 13.02], [4.069, 4.666, 5.824], [2.471, 10.573, 7.788], [11.064, 5.248, 4.371], [3.627, 0.087, 7.165], [1.026, 9.408, 0.515], [6.581, 0.018, 10.408], [7.529, 1.746, 13.774], [6.065, 10.808, 9.308], [1.92, 3.467, 8.18], [5.316, 8.096, 1.493], [12.212, 13.257, 8.803], [1.194, 3.104, 2.539], [11.835, 3.083, 4.042], [3.852, 10.593, 12.832], [12.233, 9.477, 2.91], [5.22, 0.543, 1.599], [13.765, 8.311, 13.676], [10.039, 11.97, 5.562], [12.969, 1.531, 0.6], [3.884, 11.226, 2.128], [0.765, 11.3, 11.102], [7.587, 7.244, 10.032], [10.684, 1.167, 0.379], [0.618, 3.029, 11.966], [8.867, 8.271, 6.36], [12.845, 10.733, 7.719], [7.469, 0.492, 7.009], [0.093, 0.383, 6.365], [2.594, 5.666, 14.141], [12.811, 2.103, 8.866], [1.749, 11.182, 5.651]]}}, "structure_relaxed_by_dft": {"cubic_cell_side_angstrom": 14.453, "positions_angstrom": {"Ge": [[8.949, 0.112, 10.386], [2.047, 13.602, 5.706], [12.333, 10.202, 13.367], [3.595, 6.647, 7.154], [5.481, 5.76, 4.254], [14.121, 1.223, 10.679], [8.763, 10.636, 6.977], [1.698, 1.133, 8.009], [13.259, 3.429, 2.131], [0.399, 10.268, 9.041], [5.785, 8.472, 9.108], [10.462, 10.25, 1.703], [9.353, 8.247, 8.698], [4.672, 5.911, 0.843], [9.658, 2.451, 13.043], [8.934, 5.229, 3.294], [11.802, 12.858, 10.977], [13.95, 10.74, 1.689], [1.163, 5.381, 1.697], [2.276, 12.967, 2.251], [12.882, 7.394, 8.24], [14.163, 4.114, 8.852], [6.228, 1.829, 11.899], [8.844, 11.796, 3.643], [5.755, 12.546, 2.071], [4.072, 14.306, 14.103], [8.279, 5.087, 0.389]], "S": [[12.253, 10.634, 11.203], [8.627, 9.69, 2.891], [2.873, 0.0, 3.774], [0.89, 6.315, 4.835], [13.311, 5.408, 7.262], [5.377, 7.992, 6.965], [8.416, 3.505, 1.98], [9.68, 12.959, 11.737], [3.875, 7.917, 10.179], [0.299, 12.318, 3.05], [12.958, 11.971, 0.097], [12.814, 8.805, 6.578], [7.549, 5.367, 5.029], [11.019, 7.002, 9.474], [9.589, 10.46, 9.027], [1.99, 13.697, 0.13], [6.37, 3.741, 10.742], [9.888, 2.094, 10.853], [8.815, 6.809, 1.704], [10.289, 9.549, 14.047], [3.527, 6.069, 9.358], [1.908, 6.937, 3.1], [4.916, 4.475, 2.509], [6.85, 12.746, 4.011], [1.446, 0.094, 9.947]], "Se": [[1.651, 7.769, 6.255], [7.066, 11.773, 0.203], [13.092, 14.342, 12.323], [7.329, 2.709, 7.253], [6.267, 5.412, 13.59], [6.48, 11.436, 7.082], [5.141, 8.096, 3.836], [13.285, 5.638, 1.255], [5.599, 3.225, 8.738], [14.019, 4.916, 11.101], [3.097, 11.52, 10.832], [3.935, 1.643, 12.615], [0.137, 7.999, 9.758], [10.186, 12.622, 1.89], [9.456, 14.239, 8.079], [9.912, 4.814, 13.143], [5.452, 12.329, 13.039], [4.022, 4.741, 5.828], [2.506, 10.672, 7.863], [11.025, 5.216, 4.456], [3.667, 0.08, 7.183], [1.108, 9.529, 0.456], [6.568, 14.412, 10.521], [7.55, 1.705, 13.857], [6.09, 10.843, 9.304], [1.937, 3.489, 8.22], [5.353, 8.086, 1.489], [12.392, 13.348, 8.813], [1.147, 3.2, 2.619], [11.774, 3.071, 3.981], [3.981, 10.448, 12.736], [12.37, 9.451, 2.882], [5.305, 0.362, 1.575], [13.864, 8.393, 13.758], [10.127, 11.998, 5.589], [13.015, 1.718, 0.492], [3.827, 11.164, 2.183], [0.736, 11.321, 11.194], [7.616, 7.279, 10.024], [10.75, 1.206, 0.33], [0.704, 3.038, 11.902], [8.865, 8.337, 6.372], [12.888, 10.853, 7.784], [7.359, 0.378, 7.137], [0.136, 0.386, 6.386], [2.544, 5.677, 14.218], [12.885, 2.112, 8.862], [1.784, 11.213, 5.697]]}}, "run_times": ["melt and quench on a learned NEP in LAMMPS, and an anneal on PET-MAD-S 1.6, 6 runs (100 atoms): 729 to 767 s each on 4 vCPUs (Intel Xeon).", "r²SCAN+rVV10 relaxation in VASP, 6 runs (100 atoms): 527 to 2,595 s each on 16 vCPUs (AMD EPYC, Intel Xeon).", "r²SCAN response to a field in VASP, 4 runs (100 atoms): 2,107 to 4,381 s each on 16 vCPUs (AMD EPYC, Intel Xeon).", "r²SCAN+rVV10 force constants in VASP, 4 runs (100 atoms): 583 to 1,282 s each on 16 vCPUs (AMD EPYC, Intel Xeon).", "r²SCAN+rVV10 elastic constants in VASP, 6 runs (100 atoms): 1,134 to 1,861 s each on 16 vCPUs (AMD EPYC).", "HSE06 levels in VASP, 4 runs (100 atoms): 158 to 220 s each on 16 vCPUs (AMD EPYC, Intel Xeon).", "r²SCAN optical spectrum in VASP, 4 runs (100 atoms): 416 to 728 s each on 16 vCPUs (AMD EPYC, Intel Xeon)."]}